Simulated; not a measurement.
{"formula": "Cu3Mo2O8(OH)2", "space_group": "P2_1/c", "property": "band gap", "method": {"name": "HSE06, without phonons or spin–orbit coupling", "program": "dft", "known_error": "In our tests on nine magnetic oxides of copper, HSE06's gap was always wider than the measured one, by 1.4 eV on average."}, "notes": ["The least direct gap is taken within one spin.", "HSE06's band edges were sought on its k-mesh, at points where the ground state's bands lie at or near their edges, and where its own levels pointed to a narrower gap. So a place that symmetry doesn't fix is usually taken from those bands, and is only rough.", "Excitations within a partly filled d shell can absorb light far below this gap.", "Coordinates of k are in the reciprocal axes of the conventional cell.", "The remaining notes are on the crystal's structure and ground state.", "r²SCAN can choose the wrong magnetic order, or give one to a crystal that really has none."], "caution": "The crystal's structure or ground state is in some doubt; see the notes after the results.", "values": {"band_gap_eV": 3.73, "gap_type": "between opposite spins", "valence_top_at": "zone-boundary point k = (0.5, 0, 0)", "conduction_bottom_at": "near k = (0.25, 0.5, −0.61)", "least_direct_gap_eV": 3.87, "least_direct_gap_at": "zone-boundary point k = (0.5, 0.5, 0)", "sizes_of_the_largest_moments_within_atomic_spheres_μB": {"Cu": 0.77}}, "structure": {"cell": {"a": 5.398, "b": 13.956, "c": 7.19, "beta": 129.6}, "sites": [["Cu", "2a", 0, 0, 0], ["Cu", "4e", 0.3763, 0.0944, 0.517], ["Mo", "4e", 0.4196, 0.654, 0.3764], ["O", "4e", 0.0387, 0.629, 0.0881], ["O", "4e", 0.2113, 0.5303, 0.8424], ["O", "4e", 0.2647, 0.1129, 0.12], ["O", "4e", 0.4409, 0.5911, 0.5963], ["O", "4e", 0.4554, 0.7224, 0.937], ["H", "4e", 0.0874, 0.5674, 0.8735]], "relaxed_in": "r²SCAN", "starting_structure": "a measured one from the Crystallography Open Database"}, "ground_state": {"method": "r²SCAN", "program": "dft", "energy_above_hull_meV_per_atom": 0, "band_gap_eV": 1.22, "magnetic_order": "ferrimagnetic", "kind_of_order_is_decided_in_this_method": false}, "notes_on_the_results": {"notes": ["The valence top is in the majority spin, and the conduction bottom in the other.", "The remaining notes are on the crystal's structure and ground state.", "The magnetic order is undecided, since most of the net moment is that of Cu spins, alone or in chains or layers, on which the other spins' couplings largely cancel, and no order was obtained that differs only in that these alternate.", "In its magnetic order, a distortion shifts atoms by up to 0.01 Å, which is averaged out in the structure that is given."]}, "run_times": {"this_property": ["HSE06 single point with band energies (34 atoms, 16 k-points, bands at 5 k-points, spin-polarised): 2.6 min on 16 vCPUs (AMD EPYC)."]}}